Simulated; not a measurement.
{"formula": "Ba2AgPaS5", "space_group": "Cmc2_1", "property": "Bader charges", "method": {"name": "r²SCAN+rVV10, with Bader's analysis of the density", "program": "our DFT code", "known_error": "In our tests on over 100 crystals, our DFT code's and VASP's mean charges of an element differed by 0.01 e in the median, and by about 0.3 e at most, in perchlorates, where our DFT code's match a calculation with all the electrons."}, "notes": ["Sites are numbered by element in the order of the structure's list, and are given only where an element's atoms differ by 0.05 e or more.", "A Bader charge is not an oxidation state: in a salt it's usually smaller, and in an alloy it also counts how the atoms share the space.", "Our own script averages the atoms' charges, and gives any maximum of the density on a bond between two like atoms of a non-metal or metalloid to those atoms.", "The values leave out spin–orbit coupling.", "The remaining notes are on the crystal's structure and ground state.", "Few compounds of Pa have been made, so a missing competing phase is likelier than usual.", "r²SCAN+rVV10 puts Cu's and Ag's filled d levels too high, so such a compound's gap is typically 0.6 to 1.1 eV too narrow, and can close.", "With spin–orbit coupling a gap in r²SCAN+rVV10 is usually too narrow, so it needn't be nearer the real one than the gap without."], "values": {"mean_charges_e": {"Ag": 0.33, "Ba": 1.48, "Pa": 2.3, "S": -1.12}, "charges_of_unlike_sites_e": {"S1": -1.2, "S2": -1.19, "S3": -1.13, "S4": -1.15, "S5": -0.91}, "mean_basin_volumes_Å3": {"Ag": 21.0, "Ba": 26.4, "Pa": 19.0, "S": 28.9}}, "structure": {"cell": {"a": 4.178, "b": 17.835, "c": 12.744}, "sites": [["Ag", "4a", 0, 0.0561, 0], ["Ba", "4a", 0, 0.3798, 0.1277], ["Ba", "4a", 0, 0.3942, 0.7565], ["Pa", "4a", 0, 0.2974, 0.4286], ["S", "4a", 0, 0.0029, 0.674], ["S", "4a", 0, 0.1522, 0.4381], ["S", "4a", 0, 0.1995, 0.0675], ["S", "4a", 0, 0.2128, 0.792], ["S", "4a", 0, 0.4379, 0.3901]], "relaxed_in": "r²SCAN+rVV10", "starting_structure": "a calculated one from the Alexandria database"}, "ground_state": {"method": "r²SCAN+rVV10", "program": "our DFT code", "energy_above_hull_meV_per_atom": 8, "magnetic_order": "none"}, "run_times": {"this_property": ["Our DFT code, r²SCAN+rVV10 single point with Bader charges (18 atoms, 120 k-points): 43 s on 16 vCPUs (Intel Xeon)."]}}